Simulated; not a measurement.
{"formula": "LuFe2", "space_group": "Fd-3m", "property": "relaxed structure and ground state", "method": {"name": "BLYP", "program": "dft", "in_general": "The crystal is relaxed with density functional theory in a plane-wave PAW code, using BLYP, a GGA functional, with spin. DFT starts from a learned potential's guess (PET-MAD or PET-OMat) where that lies near the starting structure, and from the starting structure too where the guess goes far. A few collinear magnetic orders are tried wherever a moment survives, and the relaxation keeps the starting symmetry unless such an order lowers it. All this is at 0 K, for perfectly ordered crystals, without zero-point energy, spin–orbit coupling, a Hubbard U or long-range dispersion forces."}, "structure": {"origin_choice": 2, "cell": {"a": 7.232}, "sites": [["Lu", "8a", 0.125, 0.125, 0.125], ["Fe", "16d", 0.5, 0.5, 0.5]], "relaxed_in": "BLYP", "starting_structure": "a calculated one from the Materials Project", "before_relaxation": {"space_group": "Fd-3m", "origin_choice": 2, "cell": {"a": 7.204}, "sites": [["Lu", "8a", 0.125, 0.125, 0.125], ["Fe", "16d", 0.5, 0.5, 0.5]]}}, "values": {"volume_Å3_per_atom": 15.76, "density_g_per_cm3": 10.07, "formation_energy_eV_per_atom": -0.188, "band_gap_eV": 0.0, "magnetic_order": "ferromagnetic", "net_spin_moment_μB_per_formula_unit": 3.15, "largest_atomic_spin_moment_μB": 1.85}, "notes_on_the_results": {"notes": ["Relaxed LuFe₂: space group Fd-3m, 6 atoms in the primitive cell, 15.76 Å³ per atom, 10.07 g/cm³", "Neighbours: Lu has 12 Fe at 3.00 Å and 4 Lu at 3.13 Å. Fe has 6 Fe at 2.56 Å and 6 Lu at 3.00 Å [icosahedron].", "Formation energy: −0.188 eV per atom, from hcp Lu (space group P6_3/mmc) and ferromagnetic bcc Fe (space group Im-3m).", "Magnetism: ferromagnetic, with a net moment of 3.15 μB per formula unit (μ₀M = 0.777 T). The moments within atomic spheres, whose radii are about 0.4 of each atom's shortest bond and so grow with it, are Lu −0.24, Fe 1.85 μB.", "This is the lowest state found from 11 collinear starts. On the structure relaxed from parallel spins, rougher runs with fewer k-points give the states these energies in meV per Fe, by the share of Fe–Fe pairs that are opposed: parallel, 0; 1/4 at 2.56 Å and half at 4.43 Å, +80; 1/3 at 2.56 Å and 2/3 at 4.43 Å, +95; 2/3 at 2.56 Å and 2/3 at 4.43 Å (1.4 μB on Fe), +158. With each relaxed and with the full k-points, the best other state lies 74 meV per Fe higher. The list leaves out further states, from +183 up.", "Band gap (BLYP): none, so it is a metal. The density of states at the Fermi level, averaged over about 0.1 eV, is 1.01 per eV per atom. Its spin polarisation is 12%, in favour of the majority spin."]}, "run_times": {"this_calculation": ["BLYP single point, 15 runs: from 3 s (6 atoms, 7×7×7 k-mesh, light settings) to 57 s (12 atoms, 256 k-points, spin-polarised, light settings) on 4 vCPUs, summing to 4.7 min.", "BLYP relaxation (6 atoms, 432 k-points, spin-polarised, 6 steps): 9 s on 4 vCPUs (AMD EPYC).", "BLYP relaxation (12 atoms, 242 k-points, spin-polarised, 9 steps): 39 s on 16 vCPUs (AMD EPYC).", "BLYP single point, 3 runs (6 atoms, spin-polarised, light settings): from 5 s (7×7×7 k-mesh) to 7 s (8×8×8 k-mesh) on 4 vCPUs (AMD EPYC), summing to 19 s.", "BLYP single point with band energies (6 atoms, 1,024 k-points, bands at 96 k-points, spin-polarised): 10 s on 4 vCPUs (AMD EPYC).", "Together these used 32 vCPU-minutes."]}}